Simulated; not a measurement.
{"formula": "CuGeO3", "space_group": "R-3", "property": "barrier to an ion's migration", "of": {"ion": "Cu", "charge": 2, "mechanism": "vacancy", "path": "the easiest"}, "method": {"name": "r²SCAN in a supercell, on paths from nudged elastic bands in the learned potential PET-OMat", "program": "The DFT code, with UPET 0.3.1 and ASE 3.30 for the paths", "known_error": ""}, "notes": ["The barrier is the least energy, above the lowest form of one isolated vacancy, at which the hops that were found join into an endless path. The energy to make the vacancy, its binding to other defects, and zero-point motion are left out.", "The supercell has 60 atoms and repeats every 10.1 Å, with the crystal's lattice held. The vacancy is made by removing Cu²⁺, against a uniform background charge, so no polaron goes with it.", "The potential's own figures come from structures that the learned potential PET-OMat relaxed and DFT didn't. The potential was trained on PBE, and has no notion of charge.", "Within one search, any second potential only recalculates the energies, with no atom moved, and its figures aren't given here.", "The search follows a limited number of forms and hops, and can miss a lower path.", "Fixed settings of the search for hops, unless a run says otherwise: BFGS relaxes the defect's forms to 0.015 eV/Å or for 150 steps, whichever comes first. Each hop is first relaxed halfway along, in up to 5 of the roomiest ways past the atoms in between. Only hops that may bear on a barrier, and a few more, get a band, by one of those ways. Another way gets one only if its middle lies below that band's top, so a lower way can be missed. A band starts with 5 to 9 images between its ends, and has springs of 1 eV/Å² and the improved tangent. FIRE moves it to 0.3 eV/Å or for 25 steps, and then, with its top image climbing and looser limits for the others, to 0.04 eV/Å or for 80 steps. A band that passes a resting place is split there. A top image that hasn't settled is then moved on its own, by BFGS. A hop is given up if its ends relax to other places, if over 0.12 eV/Å is left on its top image, or if an atom jumps over 2.2 Å between images. In a larger cell BFGS relaxes each form and saddle to 0.01 eV/Å or for 110 steps, with a saddle kept from moving along its unstable mode, or along its band if none is found. It counts as lost there if its fastest atom's distance to one of its 4 nearest neighbours changes by over 0.3 Å. Any band still running 120 minutes into the search is stopped, and so is any relaxation at 180 minutes.", "Fixed settings of the denser bands in PET-OMat: up to 12 hops that still have no saddle, and may decide the easiest path or the barrier that was asked for, get such bands from two starts, and keep the lower. Those have 7 to 35 images between their ends, whatever number the run has set, and springs of 5 eV/Å². FIRE moves them whole for up to 250 steps, and only then do their top images climb, by BFGS. They are given up 220 minutes into the search, and in this potential the search's other two limits on time are 180 minutes longer than usual.", "Fixed settings of DFT's correction of a hop: it takes up to 10 quasi-Newton steps, which start from the potential's force constants and move no atom over 0.2 Å. They end once the next is predicted to change the energy by under 0.02 eV, or 0.06 after the last that is allowed, and that change is added. A saddle whose first forces reach 0.15 eV/Å (rms) is also tested by a step off it, if any step is left.", "The remaining notes are on the crystal's structure and ground state.", "r²SCAN can choose the wrong magnetic order, or give one to a crystal that really has none."], "caution": "Some of these results are doubtful; see the notes after them.", "values": {"barrier_eV": 1.94, "path_crosses_the_crystal": "in all three directions", "hops_calculated_in_DFT": [{"between": "two Cu sites", "length_Å": 3.25, "saddle_above_the_lowest_form_eV": 1.94}], "neighbours_of_the_moving_ion": {"at_the_limiting_saddle": "2 O at 1.80 to 1.93 Å", "nearest_other_atom_there": "O at 2.63 Å", "nearest_O_there_had_they_not_moved": "1.40 to 2.17 Å", "nearest_O_when_it_is_on_its_lattice_site": "4 at 1.92 Å"}, "by_the_learned_potential_alone": {"barrier_without_size_correction_eV": null, "energies_along_the_limiting_hop_without_size_correction_eV": [0.02, 0.08, 0.2, 0.76, 1.35, 1.7, 0.84, 0.11, 0.01], "limiting_hop_bows_by_Å": 0.5}}, "structure": {"cell": {"a": 14.896, "c": 7.981}, "sites": [["Cu", "18f", 0.0098, 0.4101, 0.4479], ["Ge", "18f", 0.0412, 0.8207, 0.5356], ["O", "18f", 0.0104, 0.7073, 0.4226], ["O", "18f", 0.0469, 0.5474, 0.3734], ["O", "18f", 0.0732, 0.1826, 0.4002]], "relaxed_in": "r²SCAN", "starting_structure": "a calculated one from the Materials Cloud three-dimensional crystals database, as copied in the data set Massive Atomic Diversity"}, "ground_state": {"method": "r²SCAN", "program": "dft", "energy_above_hull_meV_per_atom": 53, "magnetic_order": "antiferromagnetic"}, "notes_on_the_results": {"notes": ["The path that was followed crosses the crystal along c. With other hops, which only the potential followed here and puts no higher than the limiting one, a path crosses the crystal in all three directions.", "The barrier isn't corrected for the strain between the defect and its periodic copies, which is often worth 0.1 eV. The potential's correction, from a cell of 240 atoms (16.0 Å), wasn't applied, since its energies shift there against each other by up to 0.34 eV, which is more than strain would explain, so the cell's size may matter more than usual. With the larger cell's energies, the potential's own barrier would go from 1.70 to 1.36 eV. No elastic band was run there, and its forms and saddles were only relaxed again, so one of them may have turned into another. By a sum over point charges, the charge's interaction with its copies makes the barrier too high by about 0.6 eV divided by the static permittivity, which wasn't calculated.", "The supercell's net moment is 1.0 μB with the vacancy at rest, and 1.0 at the saddle, where the moving Cu has 0.6. Each was started from one pattern of spins, and other states of the spins or orbitals, which weren't searched, could shift the barrier. Hops that differ only in the spins of their two sites count as one, so another of them may be lower.", "On the potential's vacancy and saddle, r²SCAN found forces of 0.56 eV/Å (rms). Relaxing them in r²SCAN moved atoms by up to 0.25 Å. That took 2 steps for the vacancy and 2 steps for the saddle.", "Of 2 candidate hops, the potential has a finished band for each. With no correction for the cell's size, it has the limiting hop's top at 1.70 eV. The lowest hop that this calculation left to the potential is one of 2.95 Å, with its top at 1.23 eV.", "Joining hops into one network in all three directions takes 1.94 eV, by a calculation that rests partly on structures which only the potential relaxed.", "The potential's own barrier has no value, since the top of a hop that may decide the barrier changes from 1.70 to 1.36 eV between supercells of 60 and 240 atoms. Taken as they stand, its energies give 1.70 eV in this supercell. PET-OMat takes no spins as input, and learned mostly from parallel ones.", "The remaining notes are on the crystal's structure and ground state.", "Another structure of this formula, a measured one (COD 1539510) in space group Pmma, lies 17 meV per atom below the crystal.", "Without a U, the gap in r²SCAN of a compound with moments on an open d shell can be several times too narrow."]}, "run_times": {"this_property": ["The learned potential PET-OMat, relaxations and nudged elastic bands for a vacancy's hops, then single points of the smaller cell in MACE-MPA-0 (59 atoms, at least 2 paths, minima and saddles relaxed again with 239 atoms): 2.8 min on 16 vCPUs (Intel Xeon).", "The learned potential PET-OMat, finite-difference Hessian to precondition DFT's steps, 2 runs (59 atoms): 37 to 38 s each on 4 vCPUs (AMD EPYC).", "r²SCAN single point, 7 runs (59 atoms, 1 k-point, spin-polarised, charged cell): 41 to 62 s each on 4 vCPUs (Intel Xeon), summing to 6.0 min.", "Together these used 73 vCPU-minutes."]}}